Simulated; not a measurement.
{"formula": "Ca3Fe2Si4O14", "space_group": "C2/c", "property": "Bader charges", "method": {"name": "r²SCAN+U (U = 2.5 eV on Fe), with Bader's analysis of the density", "program": "our DFT code", "known_error": "In our tests on over 100 crystals, our DFT code's and VASP's mean charges of an element differed by 0.01 e in the median, and by about 0.3 e at most, in perchlorates, where our DFT code's match a calculation with all the electrons."}, "notes": ["Sites are numbered by element in the order of the structure's list, and are given only where an element's atoms differ by 0.05 e or more.", "A Bader charge is not an oxidation state: in a salt it's usually smaller, and in an alloy it also counts how the atoms share the space.", "Our own script averages the atoms' charges, and gives any maximum of the density on a bond between two like atoms of a non-metal or metalloid to those atoms.", "The remaining notes are on the crystal's structure and ground state.", "In our tests on oxides, the gap in r²SCAN with a U missed measured ones by 0.5 eV on average, and was about as often too wide as too narrow.", "r²SCAN+U can choose the wrong magnetic order, or give one to a crystal that really has none."], "values": {"mean_charges_e": {"Ca": 1.65, "Fe": 1.94, "Si": 3.31, "O": -1.58}, "charges_of_unlike_sites_e": {"O1": -1.58, "O2": -1.28, "O3": -1.59, "O4": -1.57, "O5": -1.7, "O6": -1.63, "O7": -1.7}, "mean_basin_volumes_Å3": {"Ca": 12.3, "Fe": 7.7, "Si": 2.8, "O": 14.8}}, "structure": {"cell": {"a": 16.957, "b": 7.666, "c": 10.036, "beta": 123.7}, "sites": [["Ca", "4e", 0, 0.3437, 0.25], ["Ca", "8f", 0.1995, 0.0337, 0.4615], ["Fe", "4a", 0, 0, 0], ["Fe", "4e", 0, 0.7933, 0.25], ["Si", "8f", 0.1266, 0.3414, 0.6466], ["Si", "8f", 0.1758, 0.2906, 0.153], ["O", "8f", 0.0528, 0.4071, 0.6876], ["O", "8f", 0.0705, 0.0337, 0.723], ["O", "8f", 0.0862, 0.2051, 0.4993], ["O", "8f", 0.0989, 0.1693, 0.0062], ["O", "8f", 0.1667, 0.4938, 0.0905], ["O", "8f", 0.1814, 0.2885, 0.317], ["O", "8f", 0.2228, 0.2763, 0.819]], "relaxed_in": "r²SCAN+U (U = 2.5 eV on Fe)", "starting_structure": "a calculated one from the Materials Project"}, "ground_state": {"method": "r²SCAN+U", "program": "our DFT code", "energy_above_hull_meV_per_atom": 46, "magnetic_order": "ferrimagnetic"}, "notes_on_the_results": {"notes": ["The remaining notes are on the crystal's structure and ground state.", "Its opposed Fe moments are equal, as in an antiferromagnet, and it counts as ferrimagnetic only because no symmetry relates their sites."]}, "run_times": {"this_property": ["Our DFT code, r²SCAN+U single point with Bader charges (46 atoms, 128 k-points, spin-polarised): 2.0 min on 16 vCPUs (AMD EPYC)."]}}